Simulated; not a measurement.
{"formula": "La2Y3Co", "space_group": "P-1", "property": "magnetic ground state among collinear orders", "method": {"name": "r²SCAN", "program": "dft", "known_error": "On metals of V to Ni other than oxides and halides in our tests, it told rightly whether a magnet has a net moment or is an antiferromagnet in 82 of 96, made strong magnets' net moments 14% too large on average, and gave moments to 13 of 22 that have no magnetic order. Its competing phases and elements may have used any of our builds. Put on one zero, their energies agreed within 0.13 meV per atom in nine of ten, but about one magnetic run in fifty ended in another state."}, "notes": ["The moments are spins alone, and a site's is that within a sphere whose radius is about 0.4 of its atom's shortest bond.", "A label such as La1 counts that element's sites, in the structure's order.", "r²SCAN puts the magnetic metals Cr, Fe and Co too low in energy beside many of their compounds, so one that has been made can seem unstable, most of all where that element is among its competing phases.", "Plain r²SCAN's moments in the antiferromagnetic metals that we tested were about right where the measured ones are large, but 1 to 2 μB too high where those are about 2 μB or less. Plain r²SCAN also gives moments, small or large, to many metals that have no magnetic order."], "caution": "Some of these results are doubtful; see the notes after them.", "values": {"magnetic_order": "antiferromagnetic", "kind_of_order_is_decided_in_this_method": true, "net_moment_μB_per_formula_unit": 0.0, "site_moments_μB": {"La1": [0.04, -0.04], "Y1": [0.1, -0.1], "Y3": [0.05, -0.05], "Co": [0.93, -0.93]}, "list_of_orders": [{"order": "the ground state's order (spins opposed in none of the Co–Co pairs at 4.19 Å, all at 4.66 Å and none at 4.70 Å)", "energy_meV_per_magnetic_atom": -11.0}, {"order": "spins opposed in all of the Co–Co pairs at 4.19 Å, none at 4.66 Å and all at 4.70 Å", "energy_meV_per_magnetic_atom": -8.2}, {"order": "spins opposed in all of the Co–Co pairs at 4.19 Å, all at 4.66 Å and none at 4.70 Å", "energy_meV_per_magnetic_atom": -6.0}, {"order": "spins opposed in all of the Co–Co pairs at 4.19 Å, all at 4.66 Å and all at 4.70 Å", "energy_meV_per_magnetic_atom": -4.4}, {"order": "parallel spins", "energy_meV_per_magnetic_atom": 0}]}, "structure": {"cell": {"a": 6.737, "b": 6.848, "c": 8.605, "alpha": 80.25, "beta": 71.53, "gamma": 81.68}, "sites": [["La", "2i", 0.1259, 0.1724, 0.0858], ["La", "2i", 0.2826, 0.6668, 0.1514], ["Y", "2i", 0.0969, 0.22, 0.4809], ["Y", "2i", 0.3115, 0.4838, 0.6797], ["Y", "2i", 0.4019, 0.9419, 0.715], ["Co", "2i", 0.3247, 0.8103, 0.4397]], "relaxed_in": "r²SCAN", "starting_structure": "a calculated one from the Alexandria database"}, "ground_state": {"method": "r²SCAN", "program": "dft", "energy_above_hull_meV_per_atom": 77}, "notes_on_the_results": {"notes": ["By their coarse meshes of k-points, the list's energies can be several meV off.", "Spins are parallel out to 4.66 Å, and opposed in all of the Co–Co pairs at 4.68 Å and in all at 6.27 Å. The spins form alternating (0 1 −2) layers, 3.3 Å apart.", "This is the lowest state found from 17 collinear starts. The list's distances and energies, per Co, are from rougher runs with fewer k-points, on the structure relaxed from parallel spins. With the two compared states relaxed and with the full k-points, this state lies 12.9 meV per Co below the state whose large Co spins are parallel. The list leaves out further states, from −0.7 up."]}}